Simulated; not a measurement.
{"formula": "CsRbCdSn", "space_group": "P2_1/m", "property": "Bader charges", "method": {"name": "r²SCAN, with Bader's analysis of the density", "program": "our DFT code", "known_error": "In our tests on over 100 crystals, our DFT code's and VASP's mean charges of an element differed by 0.01 e in the median, and by about 0.3 e at most, in perchlorates, where our DFT code's match a calculation with all the electrons."}, "notes": ["A Bader charge is not an oxidation state: in a salt it's usually smaller, and in an alloy it also counts how the atoms share the space.", "Our own script averages the atoms' charges, and gives any maximum of the density on a bond between two like atoms of a non-metal or metalloid to those atoms.", "The values leave out spin–orbit coupling."], "caution": "The crystal's structure or ground state is in some doubt; see the notes after the results.", "values": {"mean_charges_e": {"Cs": 0.67, "Rb": 0.71, "Cd": -0.29, "Sn": -1.08}, "mean_basin_volumes_Å3": {"Cs": 45.1, "Rb": 34.6, "Cd": 40.1, "Sn": 57.5}}, "structure": {"cell": {"a": 7.102, "b": 6.832, "c": 7.635, "beta": 106.88}, "sites": [["Cs", "2e", 0.4587, 0.25, 0.82], ["Rb", "2e", 0.8057, 0.25, 0.4934], ["Cd", "2a", 0, 0, 0], ["Sn", "2e", 0.2301, 0.25, 0.2619]], "relaxed_in": "r²SCAN", "starting_structure": "a calculated one from the Open Quantum Materials Database"}, "ground_state": {"method": "r²SCAN", "program": "our DFT code", "energy_above_hull_meV_per_atom": 0, "magnetic_order": "none"}, "notes_on_the_results": {"notes": ["The remaining notes are on the crystal's structure and ground state.", "In r²SCAN, a gap as narrow as this crystal's is often half the real one, or less."]}, "run_times": {"this_property": ["Our DFT code, r²SCAN single point with Bader charges (8 atoms, 120 k-points): 32 s on 4 vCPUs (Intel Xeon)."]}}